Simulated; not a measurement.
{"formula": "RbAlSiO4", "space_group": "Pna2_1", "property": "point defect", "of": {"defect": "F on O's site", "site": ["O", "4a", 0.0097, 0.415, 0.5184]}, "method": {"name": "r²SCAN supercell at one k-point, searched from several starting structures in PBEsol, corrected for its size, and set against HSE06's band edges", "program": "VASP 6.6.1, with our DFT code for the band edges and the permittivity, and pydefect 0.10.1 for the correction"}, "notes": ["The remaining notes are on the crystal's structure and ground state.", "The gap in r²SCAN is typically 20 to 30% too narrow, by our tests."], "caution": "Some of these results are doubtful; see the notes after them.", "values": {"host_band_gap_eV": 6.25, "stable_charges": [1, 0, -1], "transition_levels": [{"charges": "+1/0", "above_valence_band_eV": 5.12, "below_conduction_band_eV": 1.13}, {"charges": "0/-1", "above_valence_band_eV": 5.21, "below_conduction_band_eV": 1.04}], "formation_energy_with_fermi_level_at_valence_band_top_eV": {"+1": -2.84, "0": 2.28, "-1": 7.49}, "formation_energy_with_fermi_level_in_mid_gap_eV": 0.28, "growth_for_these_energies": {"favours_the_defect": "most", "chemical_potentials_from_elements_at_0_K_eV": {"F": -4.83, "O": -4.63}, "in_equilibrium_with": ["elemental Si", "solid Rb₂AlF₅ (structure by analogy)", "solid Al₂SiO₄F₂ from the Materials Project"]}, "unpaired_electrons": {"+1": 0, "0": 1, "-1": 0}, "capture_of_a_carrier": {"charge_before": 0, "captures": "hole", "zero_phonon_line_eV": 5.12, "relaxation_energy_eV": 3.25, "mean_phonon_energy_meV": 51, "huang_rhys_factor": 63.4, "classical_barrier_to_nonradiative_capture_eV": 0.27, "emission_peak_if_radiative_eV": 1.87, "emission_width_at_300_K_eV": 1.11}}, "structure": {"cell": {"a": 8.756, "b": 9.209, "c": 5.324}, "sites": [["Rb", "4a", 0.0011, 0.2065, 0], ["Al", "4a", 0.1875, 0.5832, 0.0196], ["Si", "4a", 0.1934, 0.416, 0.52], ["O", "4a", 0.0097, 0.415, 0.5184], ["O", "4a", 0.2423, 0.9595, 0.743], ["O", "4a", 0.2429, 0.0337, 0.2237], ["O", "4a", 0.2476, 0.7564, 0.1024]], "relaxed_in": "r²SCAN", "starting_structure": "a calculated one from the Materials Project"}, "ground_state": {"method": "r²SCAN", "program": "our DFT code", "energy_above_hull_meV_per_atom": 0, "magnetic_order": "none"}, "notes_on_the_results": {"notes": ["Charges from +1 to −1 were calculated, in a supercell of 56 atoms whose images lie 10.2 Å apart. There, at one mean-value k-point, away from Γ, VASP relaxed twelve defect structures with PBEsol, and then, with r²SCAN, the best at each charge that the defect held. A relaxation stops, often at its first step in the second functional, once it is predicted to gain under 4 meV more in the first or 8 meV in the second, and that gain is counted. One that runs out of steps may have up to 50 meV left. The size correction (after Kumagai and Oba) uses a static permittivity of 6.5 to 7.7 by axis. Of three sites it is on the one that is lowest at a charge of +1, by 0.14 and 0.20 eV in PBEsol. Its other charges were started only there, and on another site its levels may differ. Of the four sites that O has, only three were calculated.", "Aligned by the mean electrostatic potential, HSE06's valence-band top lies 0.83 eV below r²SCAN's, and its conduction-band bottom 0.22 eV above r²SCAN's, whose gap is 5.20 eV with the supercell's settings. Unless it is said below, a deep level stays put while those edges move, so its depth changes by that edge's shift.", "At a charge of +1, it has 1 Si at 1.72 Å and 1 Al at 1.86 Å, where O had 1 Si at 1.61 Å and 1 Al at 1.73 Å. At a charge of 0, with one unpaired electron and 43% of the atoms' spin on one Si, it has 1 Al at 1.69 Å, where O had 1 Si at 1.61 Å and 1 Al at 1.73 Å (of which 1 Si is now 2.66 Å away), and one Si atom has moved 0.9 Å away from the defect's site. At a charge of −1, it has 1 Al at 1.79 Å and 1 Rb at 2.52 Å, where O had 1 Si at 1.61 Å and 1 Al at 1.73 Å (of which 1 Si is now 2.57 Å away), and lies 1.8 Å off the site, and one Rb atom has moved 0.9 Å away from the defect's site.", "At a charge of 0 the defect can capture a hole from the valence-band top, which frees 5.12 eV. The atoms then move, by 6.4 amu^½ Å in mass-weighted distance, and give 3.25 eV to phonons, so the emission peaks at 1.87 eV. Of that relaxation, 0.44 eV is the correction for the cell's size, mostly for the ions' polarisation beyond it. The motion and its forces are only those within the cell. By the forces that set off that motion, the phonons' mean energy is 51 meV, and so the Huang–Rhys factor is 63. That makes the band 0.96 eV wide at half its height in the cold, and 1.11 eV at 300 K. The two states' parabolas cross 0.27 eV up, which is the classical barrier to capture without light. Any error in HSE06's gap passes into these energies. Stiff modes rule the phonons' mean energy, so the Huang–Rhys factor is a lower bound. The hole is taken from its band's edge, though by this method it first traps itself in this crystal, by 1.07 eV, which would lower the zero-phonon line by as much. In our tests in GaN, this method's emission peaks were 0.15 to 0.9 eV too low.", "F₂ and O₂ are taken as no richer than at 1000 K and 1 bar, and all else is at 0 K. With the Fermi level less than 2.84 eV above the valence-band top its energy is below zero, so it would form until it had pushed the Fermi level back.", "The charge 0 is stable by only 0.04 eV, which is within this method's error, so it may not be stable at all. Only the nearest neighbours are listed, so longer bonds may be left out. HSE06 often makes so wide a gap too narrow, by a few tenths of an eV or, in the widest, by over 2 eV, so levels may lie further from one edge or both than is given, and one just inside the true gap may be missed. The edges' error also passes into the formation energies of charged states, and of those with a shallow or localised carrier."], "on_the_method": {"known_error": "Twenty donors' levels were 0.15 eV from measured ones on average, but the seven deeper than 0.1 eV were 0.4 off and the worst 1.4; formation energies were 0.5 eV off for Schottky and Frenkel pairs, nearly all in halides, and a like calculation of neutral oxygen vacancies was 0.8 eV off."}}, "run_times": {"this_property": ["Our DFT code, r²SCAN single point (28 atoms, 24 k-points): 16 s on 4 vCPUs (AMD EPYC).", "Our DFT code, HSE06 single point with band energies (28 atoms, 18 k-points, bands at 1 k-point): 2.0 min on 16 vCPUs (AMD EPYC).", "Our DFT code, r²SCAN single point with band energies (28 atoms, 54 k-points, bands at 4 k-points): 26 s on 4 vCPUs (AMD EPYC).", "Our DFT code, r²SCAN DFPT Γ-point phonons, permittivity and Born charges with their ground state (28 atoms, 24 k-points, further k-points of its own for the field's response): 70 s on 16 vCPUs (AMD EPYC).", "pydefect, finite-size charge corrections, 13 runs: 2 s each on 4 vCPUs (Intel Xeon), summing to 26 s.", "Its runs, timed or not, include those on the perfect crystal, and any on an element, but not those behind its hull of competing phases."]}}